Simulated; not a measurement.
{"what": "The passage of one Zn atom through graphene with a trivacancy.", "series": ["Metals through graphene with a trivacancy (the metal changes)", "Zn through openings in graphene (the opening changes)"], "method": "Plane-wave PAW DFT in our DFT code, with a smooth cutoff about 390 eV, Gaussian smearing of 0.05 eV, a dipole correction and a search for lower electronic states at each minimum and top. Structures, and every value that names no other method, are from r²SCAN+rVV10 on a shifted 2×2 k-mesh, at its own lattice constant. The values of HSE06+rVV10, rev-vdW-DF2, RPBE are single points at those structures, and not their own minima or saddles. HSE06's rVV10 has our DFT code's own fitted damping. RPBE has no dispersion. Each value under energies includes the change that r²SCAN+rVV10 gave on a shifted 4×4 k-mesh. The periodic cell is neutral, with one guest, and the sheet free-standing, with no substrate, metal film or field. Energies are static, with no zero-point or thermal terms, and with collinear spin and no spin–orbit coupling.", "search": "The learned potential PET-MAD-S 1.6 proposed the structures: it dropped the atom on up to ten spots of each face (or of one, where they're alike) and put it at 16 random places in the sheet, all within 2.9 Å of the defect's middle. The minima and tops given here were then relaxed in r²SCAN+rVV10, with every atom free and the cell fixed, the tops by a climbing elastic band. The atom was also dropped into the widest channel in r²SCAN+rVV10 itself. The path is the lowest over all those hops, which may be joined through copies by symmetry. Hops that looked far lower than the highest weren't climbed. No path was tried on which the atom stays behind in place of one of the sheet's, so a lower route may exist. The landings and the path were chosen on the coarser k-mesh. In choosing the deepest minimum, one more within 0.15 eV of the lowest was also compared on the finer one.", "lab_check": "The barriers are unchecked, as we found no measured one for a metal's passage through a known opening. Against related measurements, mostly on supported sheets or bulk crystals, r²SCAN+rVV10 missed two of our marks. Taking a top under the free atom's energy plus 0.3 eV as passable, it gave 4 of 5 reported outcomes (3 of them inferred with DFT's help), but not the only one that was blocked, Au at bilayer silica. For K on graphene it gave a binding 46% (0.46 eV) stronger, and a height just over 7% lower, than those on graphite, against marks of 25% and 7%. It met our marks on 6 bond lengths in graphene's holes (1.2% off on average; 4 are EXAFS fits of N-doped carbon powders) and on adatoms' sites and magnetism (5 of 6 right, but not Co's site).", "known_errors": "The search can miss a lower path or minimum. A second one, with other random starts and twice the effort, moved 5 of 58 random cases' barriers by over 0.1 eV: one down by 0.4 eV (53%), and four up by 8 to 14%. Another learned potential led DFT to a barrier over 0.1 eV lower in 2 of 27 (by 4 to 5%), and to such a deeper minimum in 1 of 28 (by 7% of its binding). Cells about twice as large moved 10 barriers by 0.05 eV on average (1.5% of their mean, but 45% of the smallest), and their binding energies by up to 7%, though the cases that depend most on the k-mesh weren't among them. In 4 cases VASP, on the same structures, differed by up to 0.02 eV in the barrier (at most 8%) and up to 0.13 eV in the binding energy (29% of that one).", "definitions": "A minimum counts if the guest has pulled none of the sheet's atoms from its place and lies within 3.7 Å of the defect's axis, or else only where no other was found. A landing is the lowest such one that an atom dropped from that side relaxed into, which can lie within the sheet, or at which the proposed paths stopped at over 0.5 Å from the middle on that side, if the way from there has the same top. A barrier is the path's top over that landing, so it leaves out the energy to get away again afterwards. The binding energy is the free atom's and the empty sheet's, less that of the deepest minimum that counts, which needn't lie on the path. A height is over the sheet's middle plane, as that lies about the atom. The solid metal is hcp Zn.", "empty_sheet": {"cell": "C69", "unstrained_lattice_constant_A": 2.455, "faces_are_alike": true, "widest_straight_channel_radius_to_the_nuclei_A": 1.91, "buckling_A": 0.0, "cell_moment_muB": {"r²SCAN+rVV10": 1.0, "HSE06+rVV10": 1.0, "rev-vdW-DF2": 1.0, "RPBE": 1.0}, "about_the_moments": "On the finer k-mesh r²SCAN+rVV10 gives the cell 0.5 μB, so these moments, and the splitting of any levels, come partly from the coarser one.", "work_function_of_the_upper_face_eV": 4.8, "about": "This is the lowest form that was found from starts near the plain cut. One whose atoms have hopped to other sites could be lower.", "largest_move_as_the_opening_relaxed_A": 0.47}, "free_atom_moment_muB": {"r²SCAN+rVV10": 0.0, "HSE06+rVV10": 0.0, "rev-vdW-DF2": 0.0, "RPBE": 0.0}, "outcome": "From above the atom relaxes as far as it does from below, so no barrier was found on the way in. What holds it back is the depth of its minimum. In r²SCAN+rVV10 the opening holds the atom 2.8 eV more tightly than the perfect sheet does, so getting away costs more than passing.", "energies": {"barrier_from_above_eV": {"r²SCAN+rVV10": 0.0}, "binding_energy_eV": {"r²SCAN+rVV10": 2.92, "HSE06+rVV10": 2.83, "rev-vdW-DF2": 2.0, "RPBE": 1.19}, "deepest_minimum_over_the_solid_metal_eV": {"r²SCAN+rVV10": -1.23}, "deepest_minimum_over_an_adatom_on_the_perfect_sheet_eV": {"r²SCAN+rVV10": -2.77, "HSE06+rVV10": -2.68, "rev-vdW-DF2": -1.87, "RPBE": -1.29}}, "agreement": {"binding_energy": "The 4 functionals span 1.73 eV (59% of r²SCAN+rVV10's value), and agree on the sign."}, "landing_from_above": {"height_A": -0.03, "nearest_neighbours_A": {"C": [1.88, 1.88, 2.02]}, "guest_hirshfeld_moment_muB": 0.23, "guest_bader_charge_e": 0.94, "sheet_bonds_opened": ["C–C from 1.84 to 2.66 Å"], "largest_move_of_a_sheet_atom_A": 0.43, "cell_moment_muB": {"r²SCAN+rVV10": 2.0, "HSE06+rVV10": 2.0, "rev-vdW-DF2": 1.97, "RPBE": 1.99}, "work_function_of_the_upper_face_eV": 4.42}, "structures": {"about": "Cartesian positions in Å, from r²SCAN+rVV10, of the guest and of 24 of the sheet's atoms about its way.", "cell": [[14.728, 0.0, 0.0], [-7.364, 12.755, 0.0], [0.0, 0.0, 14.0]], "empty": ["C -1.23 2.19 0.00", "C 0.00 1.60 0.00", "C -1.24 3.63 0.00", "C 1.39 -1.63 0.00", "C 2.46 -2.60 0.00", "C 2.37 -0.11 0.00", "C 3.69 -0.62 0.00", "C 1.23 2.19 0.00", "C 2.40 1.37 0.00", "C 0.00 4.33 0.00", "C 1.24 3.63 0.00", "C 3.74 -2.02 0.00", "C 3.64 2.16 0.00", "C -4.91 0.12 0.00", "C -3.69 -0.61 0.00", "C -2.44 -4.03 0.00", "C -3.74 -2.02 0.00", "C -2.46 -2.60 0.00", "C -2.38 -0.10 0.00", "C -3.65 2.17 0.00", "C -2.40 1.37 0.00", "C 0.00 -3.87 0.00", "C -1.38 -1.64 0.00", "C 0.00 -2.23 0.00"], "landing_from_above": ["Zn -0.60 -0.21 -0.05", "C -1.26 2.33 -0.05", "C -0.08 1.59 -0.05", "C -1.25 3.73 -0.03", "C 1.38 -1.89 0.02", "C 2.51 -2.68 0.03", "C 2.42 -0.04 0.01", "C 3.68 -0.62 0.02", "C 1.16 2.22 -0.02", "C 2.36 1.41 0.00", "C 0.00 4.39 -0.02", "C 1.21 3.65 -0.02", "C 3.76 -2.03 0.03", "C 3.61 2.18 0.01", "C -4.93 0.16 -0.02", "C -3.69 -0.53 -0.04", "C -2.42 -4.10 0.00", "C -3.65 -1.96 -0.03", "C -2.40 -2.67 -0.02", "C -2.56 0.25 -0.06", "C -3.74 2.31 -0.03", "C -2.52 1.63 -0.05", "C 0.06 -4.08 0.02", "C -1.16 -2.00 -0.02", "C 0.09 -2.62 0.01"]}, "run_times": ["relaxation with r²SCAN+rVV10 in our DFT code (2 atoms): 4 s on 8 vCPUs (AMD EPYC).", "starting structures, relaxed by the learned potential PET-MAD-S 1.6 (69 atoms): 50 s on 4 vCPUs (AMD EPYC).", "r²SCAN+rVV10 relaxations in our DFT code, with searches for lower electronic states, 22 runs (69 to 70 atoms): 84 to 316 s each on 16 vCPUs (AMD EPYC, Intel Xeon).", "a search for resting places and paths, by the learned potential PET-MAD-S 1.6 (70 atoms): 99 s on 8 vCPUs (AMD EPYC).", "single points in our DFT code, with searches for lower electronic states, by r²SCAN+rVV10, rev-vdW-DF2, RPBE, 4 runs (1 to 70 atoms): 28 to 450 s each on 16 vCPUs (AMD EPYC, Intel Xeon 6975P-C).", "HSE06+rVV10 single point in our DFT code, started from r²SCAN+rVV10's, with searches for lower electronic states (70 atoms): 411 s on 16 vCPUs (AMD EPYC).", "HSE06+rVV10 single point in our DFT code, started from r²SCAN+rVV10's, with searches for lower electronic states, 2 runs (1 to 69 atoms): 15 to 24 s each on one H200.", "r²SCAN+rVV10 relaxation of the solid metal in our DFT code (2 atoms): 16 s on 8 vCPUs (AMD EPYC)."]}